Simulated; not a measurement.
{"material": "amorphous Be₂In₂O₅ on GaN", "family": "amorphous insulators on GaN and silicon carbide", "design": {"channel": "GaN", "host": "In", "guest": "Be", "share": 0.5, "nitrogen": 0}, "what": "one periodic stack of amorphous Be₂In₂O₅ and GaN(0001), with two interfaces", "formula": "Be30Ga120In30H18N120O84", "method": "Quenched from the melt with the learned potential PET-MAD, and partly relaxed in r²SCAN with the channel's inner planes held. The barriers use this stack's line-up, HSE06 edges for the channel, and dielectric-dependent PBE0 edges for the vibrating glass. The channel is two mirrored halves, whose backs are capped with hydrogen and face each other across a gap.", "check_against_measurements": {"summary": "Barriers for holes were compared with 18 photoemission values from three groups, mostly of simple oxides on GaN. A change of insulator within one group's values was 0.63 eV off, against 1.03 eV for predicting no change, but among the metal oxides alone it was hardly better than predicting no change. Barriers for electrons failed the same check (1.6 eV off, no better than no change), and oxynitrides, the interface's own dipole and the other properties are unchecked.", "properties": {"barrier for holes": {"bar": "missed, with an error in a change of 0.63 eV, where 0.5 was allowed and predicting no change gives 1.03", "least_change_taken_as_resolved": "0.65 eV"}}, "failed": {"barrier for electrons": "an error in a change of 1.63 eV, against a bar of 0.50 and 1.60 for predicting no change"}}, "known_limit": "Against 12 measured cases on GaN and SiC, ten of this method's conduction edges were within about 0.8 eV, as often high as low. MgO's was about 3 eV too low, and that of an oxide of Al and Ti 1.5 eV too high. So a change in the barrier for electrons between insulators was no better than predicting none.", "caveats": ["By our own rule, a cell is partly crystallised if its cations' strongest Bragg peak is over half a perfect crystal's. Glassy ones have 0.15 to 0.4 of it, and some lie between.", "The hybrid's gaps of these glasses can miss those of real films by about 2 eV either way. Silica's is 9.9 eV against a measured 8.9 (Afanas'ev and Stesmans, 2000), and MgO's barriers on GaN are 2.3 eV for holes and 0.1 for electrons, against a measured 1.2 and 2.8 (Supardan and colleagues, 2019)."], "quench_ps": 13.8, "partly_crystallised": false, "strongest_bragg_peak_of_the_cations": 0.245, "barriers_ev": {"electrons": -0.597, "holes": 1.357}, "r2scan_gap_at_one_k_point_ev": 2.158, "largest_force_left_ev_angstrom": 0.266, "structure_from_learned_potential": {"lattice_angstrom": [[9.567, 5.524, 0.0], [-9.567, 5.524, 0.0], [0.0, 0.0, 46.484]], "sites_fractional": [["Ga", 0.9984, 0.4951, 0.6025], ["Ga", 0.1634, 0.826, 0.6017], ["Ga", 0.0062, 0.999, 0.6042], ["Ga", 0.17, 0.333, 0.6062], ["Ga", 0.3328, 0.6599, 0.6005], ["Ga", 0.3353, 0.1701, 0.6021], ["Ga", 0.5001, 0.4956, 0.6013], ["Ga", 0.6652, 0.8313, 0.604], ["Ga", 0.4949, 0.996, 0.6053], ["Ga", 0.6666, 0.3306, 0.6057], ["Ga", 0.8321, 0.665, 0.604], ["Ga", 0.8324, 0.1614, 0.6034], ["N", 0.1653, 0.6609, 0.5887], ["N", 0.3304, 0.998, 0.59], ["N", 0.1678, 0.1683, 0.5898], ["N", 0.3322, 0.492, 0.5881], ["N", 0.5005, 0.8341, 0.5897], ["N", 0.5046, 0.3315, 0.5887], ["N", 0.6662, 0.6658, 0.59], ["N", 0.8346, 0.9956, 0.5902], ["N", 0.6642, 0.1632, 0.5913], ["N", 0.8305, 0.4968, 0.5902], ["N", 0.9981, 0.8294, 0.5893], ["N", 0.0014, 0.3287, 0.5905], ["Ga", 0.1662, 0.6658, 0.5471], ["Ga", 0.3335, 0.0, 0.5479], ["Ga", 0.1667, 0.1675, 0.5481], ["Ga", 0.3325, 0.4978, 0.5471], ["Ga", 0.5008, 0.8343, 0.5479], ["Ga", 0.5011, 0.333, 0.5474], ["Ga", 0.6669, 0.667, 0.5479], ["Ga", 0.8338, 0.9993, 0.5482], ["Ga", 0.666, 0.1665, 0.5486], ["Ga", 0.8322, 0.4993, 0.5482], ["Ga", 0.9994, 0.8331, 0.5477], ["Ga", 0.0011, 0.3326, 0.5483], ["N", 0.0, 0.5, 0.534], ["N", 0.1667, 0.8333, 0.534], ["N", 0.0, 0.0, 0.534], ["N", 0.1667, 0.3333, 0.534], ["N", 0.3333, 0.6667, 0.534], ["N", 0.3333, 0.1667, 0.534], ["N", 0.5, 0.5, 0.534], ["N", 0.6667, 0.8333, 0.534], ["N", 0.5, 0.0, 0.534], ["N", 0.6667, 0.3333, 0.534], ["N", 0.8333, 0.6667, 0.534], ["N", 0.8333, 0.1667, 0.534], ["Ga", 0.0, 0.5, 0.4918], ["Ga", 0.1667, 0.8333, 0.4918], ["Ga", 0.0, 0.0, 0.4918], ["Ga", 0.1667, 0.3333, 0.4918], ["Ga", 0.3333, 0.6667, 0.4918], ["Ga", 0.3333, 0.1667, 0.4918], ["Ga", 0.5, 0.5, 0.4918], ["Ga", 0.6667, 0.8333, 0.4918], ["Ga", 0.5, 0.0, 0.4918], ["Ga", 0.6667, 0.3333, 0.4918], ["Ga", 0.8333, 0.6667, 0.4918], ["Ga", 0.8333, 0.1667, 0.4918], ["N", 0.1667, 0.6667, 0.4781], ["N", 0.3333, 1.0, 0.4781], ["N", 0.1667, 0.1667, 0.4781], ["N", 0.3333, 0.5, 0.4781], ["N", 0.5, 0.8333, 0.4781], ["N", 0.5, 0.3333, 0.4781], ["N", 0.6667, 0.6667, 0.4781], ["N", 0.8333, 1.0, 0.4781], ["N", 0.6667, 0.1667, 0.4781], ["N", 0.8333, 0.5, 0.4781], ["N", 0.0, 0.8333, 0.4781], ["N", 1.0, 0.3333, 0.4781], ["Ga", 0.1667, 0.6667, 0.436], ["Ga", 0.3333, 1.0, 0.436], ["Ga", 0.1667, 0.1667, 0.436], ["Ga", 0.3333, 0.5, 0.436], ["Ga", 0.5, 0.8333, 0.436], ["Ga", 0.5, 0.3333, 0.436], ["Ga", 0.6667, 0.6667, 0.436], ["Ga", 0.8333, 1.0, 0.436], ["Ga", 0.6667, 0.1667, 0.436], ["Ga", 0.8333, 0.5, 0.436], ["Ga", 0.0, 0.8333, 0.436], ["Ga", 1.0, 0.3333, 0.436], ["N", 0.0, 0.5, 0.4222], ["N", 0.1667, 0.8333, 0.4222], ["N", 0.0, 0.0, 0.4222], ["N", 0.1667, 0.3333, 0.4222], ["N", 0.3333, 0.6667, 0.4222], ["N", 0.3333, 0.1667, 0.4222], ["N", 0.5, 0.5, 0.4222], ["N", 0.6667, 0.8333, 0.4222], ["N", 0.5, 0.0, 0.4222], ["N", 0.6667, 0.3333, 0.4222], ["N", 0.8333, 0.6667, 0.4222], ["N", 0.8333, 0.1667, 0.4222], ["Ga", 0.0, 0.5, 0.3801], ["Ga", 0.1667, 0.8333, 0.3801], ["Ga", 0.0, 0.0, 0.3801], ["Ga", 0.1667, 0.3333, 0.3801], ["Ga", 0.3333, 0.6667, 0.3801], ["Ga", 0.3333, 0.1667, 0.3801], ["Ga", 0.5, 0.5, 0.3801], ["Ga", 0.6667, 0.8333, 0.3801], ["Ga", 0.5, 0.0, 0.3801], ["Ga", 0.6667, 0.3333, 0.3801], ["Ga", 0.8333, 0.6667, 0.3801], ["Ga", 0.8333, 0.1667, 0.3801], ["N", 0.1667, 0.6667, 0.3663], ["N", 0.3333, 1.0, 0.3663], ["N", 0.1667, 0.1667, 0.3663], ["N", 0.3333, 0.5, 0.3663], ["N", 0.5, 0.8333, 0.3663], ["N", 0.5, 0.3333, 0.3663], ["N", 0.6667, 0.6667, 0.3663], ["N", 0.8333, 1.0, 0.3663], ["N", 0.6667, 0.1667, 0.3663], ["N", 0.8333, 0.5, 0.3663], ["N", 0.0, 0.8333, 0.3663], ["N", 1.0, 0.3333, 0.3663], ["H", 0.3333, 1.0, 0.3444], ["H", 0.1667, 0.1667, 0.3444], ["H", 0.3333, 0.5, 0.3444], ["H", 0.5, 0.8333, 0.3444], ["H", 0.6667, 0.6667, 0.3444], ["H", 0.6667, 0.1667, 0.3444], ["H", 0.8333, 0.5, 0.3444], ["H", 0.0, 0.8333, 0.3444], ["H", 1.0, 0.3333, 0.3444], ["Ga", 0.9964, 0.4981, 0.0017], ["Ga", 0.1666, 0.8335, 0.0011], ["Ga", 0.0044, 0.0001, 0.0003], ["Ga", 0.1653, 0.3274, 0.0018], ["Ga", 0.3321, 0.6615, 0.9988], ["Ga", 0.3337, 0.1646, 0.0019], ["Ga", 0.4975, 0.4979, 0.9993], ["Ga", 0.6671, 0.831, 0.9984], ["Ga", 0.4982, 0.9972, 0.9995], ["Ga", 0.6648, 0.3326, 0.0008], ["Ga", 0.8305, 0.6666, 0.9983], ["Ga", 0.8356, 0.1685, 0.9994], ["N", 0.1672, 0.6658, 0.0135], ["N", 0.3341, 0.9975, 0.0145], ["N", 0.1669, 0.1633, 0.0156], ["N", 0.3311, 0.4971, 0.0138], ["N", 0.4989, 0.8299, 0.0125], ["N", 0.4995, 0.3331, 0.0143], ["N", 0.6639, 0.6654, 0.0134], ["N", 0.8354, 0.0007, 0.0124], ["N", 0.6673, 0.1651, 0.0133], ["N", 0.8303, 0.5007, 0.014], ["N", 0.9976, 0.8306, 0.0138], ["N", 0.9998, 0.3319, 0.0141], ["Ga", 0.1675, 0.6668, 0.0556], ["Ga", 0.3338, 0.9996, 0.0561], ["Ga", 0.1666, 0.1659, 0.0566], ["Ga", 0.3336, 0.5, 0.0556], ["Ga", 0.5001, 0.8327, 0.055], ["Ga", 0.5001, 0.3339, 0.0559], ["Ga", 0.6665, 0.6667, 0.0552], ["Ga", 0.8336, 1.0, 0.0551], ["Ga", 0.6669, 0.1664, 0.0555], ["Ga", 0.8326, 0.5007, 0.0558], ["Ga", 0.9991, 0.8326, 0.0556], ["Ga", 0.9998, 0.3328, 0.0561], ["N", 0.0, 0.5, 0.0696], ["N", 0.1667, 0.8333, 0.0696], ["N", 0.0, 0.0, 0.0696], ["N", 0.1667, 0.3333, 0.0696], ["N", 0.3333, 0.6667, 0.0696], ["N", 0.3333, 0.1667, 0.0696], ["N", 0.5, 0.5, 0.0696], ["N", 0.6667, 0.8333, 0.0696], ["N", 0.5, 0.0, 0.0696], ["N", 0.6667, 0.3333, 0.0696], ["N", 0.8333, 0.6667, 0.0696], ["N", 0.8333, 0.1667, 0.0696], ["Ga", 0.0, 0.5, 0.1117], ["Ga", 0.1667, 0.8333, 0.1117], ["Ga", 0.0, 0.0, 0.1117], ["Ga", 0.1667, 0.3333, 0.1117], ["Ga", 0.3333, 0.6667, 0.1117], ["Ga", 0.3333, 0.1667, 0.1117], ["Ga", 0.5, 0.5, 0.1117], ["Ga", 0.6667, 0.8333, 0.1117], ["Ga", 0.5, 0.0, 0.1117], ["Ga", 0.6667, 0.3333, 0.1117], ["Ga", 0.8333, 0.6667, 0.1117], ["Ga", 0.8333, 0.1667, 0.1117], ["N", 0.1667, 0.6667, 0.1255], ["N", 0.3333, 1.0, 0.1255], ["N", 0.1667, 0.1667, 0.1255], ["N", 0.3333, 0.5, 0.1255], ["N", 0.5, 0.8333, 0.1255], ["N", 0.5, 0.3333, 0.1255], ["N", 0.6667, 0.6667, 0.1255], ["N", 0.8333, 1.0, 0.1255], ["N", 0.6667, 0.1667, 0.1255], ["N", 0.8333, 0.5, 0.1255], ["N", 0.0, 0.8333, 0.1255], ["N", 1.0, 0.3333, 0.1255], ["Ga", 0.1667, 0.6667, 0.1676], ["Ga", 0.3333, 1.0, 0.1676], ["Ga", 0.1667, 0.1667, 0.1676], ["Ga", 0.3333, 0.5, 0.1676], ["Ga", 0.5, 0.8333, 0.1676], ["Ga", 0.5, 0.3333, 0.1676], ["Ga", 0.6667, 0.6667, 0.1676], ["Ga", 0.8333, 1.0, 0.1676], ["Ga", 0.6667, 0.1667, 0.1676], ["Ga", 0.8333, 0.5, 0.1676], ["Ga", 0.0, 0.8333, 0.1676], ["Ga", 1.0, 0.3333, 0.1676], ["N", 0.0, 0.5, 0.1814], ["N", 0.1667, 0.8333, 0.1814], ["N", 0.0, 0.0, 0.1814], ["N", 0.1667, 0.3333, 0.1814], ["N", 0.3333, 0.6667, 0.1814], ["N", 0.3333, 0.1667, 0.1814], ["N", 0.5, 0.5, 0.1814], ["N", 0.6667, 0.8333, 0.1814], ["N", 0.5, 0.0, 0.1814], ["N", 0.6667, 0.3333, 0.1814], ["N", 0.8333, 0.6667, 0.1814], ["N", 0.8333, 0.1667, 0.1814], ["Ga", 0.0, 0.5, 0.2235], ["Ga", 0.1667, 0.8333, 0.2235], ["Ga", 0.0, 0.0, 0.2235], ["Ga", 0.1667, 0.3333, 0.2235], ["Ga", 0.3333, 0.6667, 0.2235], ["Ga", 0.3333, 0.1667, 0.2235], ["Ga", 0.5, 0.5, 0.2235], ["Ga", 0.6667, 0.8333, 0.2235], ["Ga", 0.5, 0.0, 0.2235], ["Ga", 0.6667, 0.3333, 0.2235], ["Ga", 0.8333, 0.6667, 0.2235], ["Ga", 0.8333, 0.1667, 0.2235], ["N", 0.1667, 0.6667, 0.2373], ["N", 0.3333, 1.0, 0.2373], ["N", 0.1667, 0.1667, 0.2373], ["N", 0.3333, 0.5, 0.2373], ["N", 0.5, 0.8333, 0.2373], ["N", 0.5, 0.3333, 0.2373], ["N", 0.6667, 0.6667, 0.2373], ["N", 0.8333, 1.0, 0.2373], ["N", 0.6667, 0.1667, 0.2373], ["N", 0.8333, 0.5, 0.2373], ["N", 0.0, 0.8333, 0.2373], ["N", 1.0, 0.3333, 0.2373], ["H", 0.3333, 1.0, 0.2592], ["H", 0.1667, 0.1667, 0.2592], ["H", 0.3333, 0.5, 0.2592], ["H", 0.5, 0.8333, 0.2592], ["H", 0.6667, 0.6667, 0.2592], ["H", 0.6667, 0.1667, 0.2592], ["H", 0.8333, 0.5, 0.2592], ["H", 0.0, 0.8333, 0.2592], ["H", 1.0, 0.3333, 0.2592], ["O", 0.5668, 0.6368, 0.8515], ["Be", 0.4089, 0.8258, 0.7218], ["In", 0.6135, 0.829, 0.7728], ["In", 0.8695, 0.0023, 0.6637], ["O", 0.8932, 0.4105, 0.8104], ["O", 0.003, 0.2056, 0.6901], ["In", 0.1725, 0.2571, 0.8112], ["Be", 0.565, 0.2391, 0.7575], ["Be", 0.8311, 0.0251, 0.8014], ["O", 0.6854, 0.0312, 0.7903], ["O", 0.0198, 0.8611, 0.9164], ["O", 0.499, 0.2871, 0.8484], ["O", 0.9736, 0.4942, 0.6979], ["In", 0.6686, 0.6564, 0.6699], ["Be", 0.9685, 0.3349, 0.7925], ["In", 0.8567, 0.2574, 0.8453], ["Be", 0.6981, 0.9177, 0.7106], ["O", 0.1473, 0.675, 0.8977], ["O", 0.4989, 0.0032, 0.9597], ["Be", 0.5456, 0.6233, 0.885], ["In", 0.654, 0.5074, 0.9342], ["O", 0.9788, 0.4853, 0.6416], ["Be", 0.1767, 0.9359, 0.7198], ["O", 0.9229, 0.0023, 0.7765], ["O", 0.8366, 0.0169, 0.9118], ["O", 0.3972, 0.4998, 0.8939], ["O", 0.1558, 0.83, 0.9609], ["O", 0.8165, 0.6774, 0.9591], ["Be", 0.6569, 0.0907, 0.716], ["Be", 0.095, 0.4808, 0.8873], ["O", 0.6637, 0.0908, 0.8455], ["In", 0.506, 0.0315, 0.8746], ["In", 0.3408, 0.5204, 0.717], ["Be", 0.8738, 0.498, 0.8817], ["O", 0.49, 0.8233, 0.8216], ["In", 0.8206, 0.8303, 0.9287], ["Be", 0.3457, 0.2311, 0.6974], ["O", 0.9593, 0.6107, 0.7516], ["O", 0.1807, 0.5068, 0.7423], ["O", 0.7404, 0.7314, 0.7626], ["O", 0.8427, 0.1838, 0.958], ["O", 0.5133, 0.3284, 0.9113], ["O", 0.6473, 0.3852, 0.7434], ["O", 0.6426, 0.1463, 0.9109], ["Be", 0.155, 0.2762, 0.6748], ["O", 0.3396, 0.05, 0.8926], ["O", 0.4404, 0.7433, 0.7472], ["Be", 0.0779, 0.898, 0.947], ["O", 0.6382, 0.327, 0.6457], ["O", 0.667, 0.8317, 0.6445], ["O", 0.828, 0.1484, 0.643], ["In", 0.2873, 0.5959, 0.7825], ["In", 0.349, 0.2532, 0.883], ["Be", 0.8444, 0.8296, 0.7902], ["Be", 0.0867, 0.9138, 0.8182], ["O", 0.3589, 0.1903, 0.6417], ["O", 0.8202, 0.4939, 0.9115], ["In", 0.1478, 0.863, 0.8856], ["O", 0.8752, 0.2736, 0.762], ["In", 0.1368, 0.6633, 0.7258], ["Be", 0.5705, 0.7344, 0.8249], ["O", 0.322, 0.1521, 0.9625], ["In", 0.9124, 0.3193, 0.6705], ["O", 0.1251, 0.845, 0.8429], ["Be", 0.3516, 0.8315, 0.8179], ["O", 0.5113, 0.3163, 0.6899], ["O", 0.6367, 0.2431, 0.7885], ["O", 0.1672, 0.2898, 0.9628], ["O", 0.0334, 0.0126, 0.6431], ["O", 0.0643, 0.7871, 0.7011], ["O", 0.1651, 0.2025, 0.7587], ["In", 0.0096, 0.1964, 0.9266], ["O", 0.4866, 0.4944, 0.9599], ["In", 0.6627, 0.0, 0.9365], ["O", 0.3064, 0.7102, 0.6987], ["O", 0.5603, 0.9238, 0.7031], ["O", 0.5798, 0.1083, 0.7439], ["O", 0.7213, 0.5754, 0.7056], ["Be", 0.2886, 0.6953, 0.881], ["O", 0.4501, 0.4294, 0.7386], ["O", 0.7793, 0.8521, 0.6973], ["O", 0.4646, 0.6043, 0.6816], ["O", 0.2138, 0.7117, 0.8048], ["Be", 0.7463, 0.3849, 0.8002], ["O", 0.458, 0.9699, 0.6449], ["O", 0.4234, 0.9954, 0.8204], ["O", 0.8567, 0.5709, 0.8555], ["In", 0.9979, 0.644, 0.8181], ["O", 0.2415, 0.3158, 0.854], ["In", 0.1455, 0.6538, 0.9418], ["O", 0.1711, 0.0627, 0.8051], ["Be", 0.1983, 0.1636, 0.9502], ["O", 0.7186, 0.2378, 0.6962], ["Be", 0.3674, 0.5086, 0.6523], ["Be", 0.5853, 0.4344, 0.7175], ["Be", 0.2918, 0.461, 0.8678], ["Be", 0.6286, 0.2836, 0.6779], ["In", 0.841, 0.4116, 0.7334], ["Be", 0.083, 0.0347, 0.7692], ["In", 0.4772, 0.1578, 0.9364], ["O", 0.4932, 0.4735, 0.6414], ["In", 0.287, 0.9952, 0.6602], ["In", 0.9891, 0.6522, 0.6654], ["O", 0.3075, 0.6334, 0.9588], ["O", 0.9362, 0.1789, 0.8153], ["In", 0.9809, 0.1695, 0.7393], ["O", 0.203, 0.3626, 0.6462], ["O", 0.2237, 0.5505, 0.866], ["O", 0.0741, 0.9373, 0.7433], ["O", 0.1561, 0.809, 0.6413], ["Be", 0.4105, 0.0392, 0.7443], ["O", 0.3543, 0.6334, 0.6379], ["O", 0.1074, 0.4147, 0.9167], ["In", 0.4112, 0.169, 0.8092], ["O", 0.4236, 0.8265, 0.8851], ["In", 0.5787, 0.5191, 0.7753], ["O", 0.2733, 0.0683, 0.6996], ["O", 0.9371, 0.3978, 0.8772], ["O", 0.2696, 0.3144, 0.6967], ["O", 0.8304, 0.668, 0.6441], ["O", 0.1965, 0.198, 0.9166], ["O", 0.6793, 0.8482, 0.9588], ["In", 0.6482, 0.5043, 0.8463], ["Be", 0.6984, 0.1533, 0.7714], ["O", 0.6558, 0.3318, 0.9608], ["O", 0.9602, 0.7999, 0.8018], ["In", 0.4619, 0.799, 0.6651], ["In", 0.8228, 0.343, 0.9359], ["O", 0.3094, 0.894, 0.7335], ["O", 0.7119, 0.5015, 0.8041], ["O", 0.1296, 0.408, 0.7975], ["O", 0.7385, 0.8509, 0.8115], ["In", 0.8888, 0.7474, 0.7312], ["Be", 0.5773, 0.9928, 0.8187], ["In", 0.3124, 0.4646, 0.9362], ["O", 0.9813, 0.4944, 0.9625], ["Be", 0.3361, 0.2738, 0.7592], ["O", 0.3968, 0.1613, 0.7579], ["O", 0.0437, 0.0093, 0.9605], ["O", 0.3845, 0.3329, 0.7922], ["Be", 0.4935, 0.333, 0.6525], ["O", 0.489, 0.6275, 0.7953], ["O", 0.7733, 0.051, 0.7278], ["O", 0.6675, 0.6644, 0.9054]]}, "structure_after_r2scan": {"lattice_angstrom": [[9.567, 5.524, 0.0], [-9.567, 5.524, 0.0], [0.0, 0.0, 46.484]], "sites_fractional": [["Ga", 0.9985, 0.4973, 0.6025], ["Ga", 0.1641, 0.8281, 0.6017], ["Ga", 0.0068, 0.0004, 0.6041], ["Ga", 0.1703, 0.3356, 0.6065], ["Ga", 0.3335, 0.6625, 0.6011], ["Ga", 0.3359, 0.1731, 0.6021], ["Ga", 0.5006, 0.4983, 0.6015], ["Ga", 0.666, 0.8339, 0.6041], ["Ga", 0.4945, 0.9983, 0.6056], ["Ga", 0.667, 0.333, 0.6058], ["Ga", 0.8324, 0.6669, 0.604], ["Ga", 0.833, 0.1638, 0.6035], ["N", 0.1662, 0.663, 0.5889], ["N", 0.3308, 0.0006, 0.5901], ["N", 0.1682, 0.1708, 0.59], ["N", 0.3327, 0.4947, 0.5885], ["N", 0.5008, 0.8362, 0.59], ["N", 0.5053, 0.3345, 0.5888], ["N", 0.6668, 0.6681, 0.5901], ["N", 0.8357, 0.9981, 0.5904], ["N", 0.6645, 0.1651, 0.5915], ["N", 0.8306, 0.4988, 0.5901], ["N", 0.9987, 0.8311, 0.5893], ["N", 0.0019, 0.3311, 0.5907], ["Ga", 0.1664, 0.666, 0.5472], ["Ga", 0.3335, 0.0003, 0.5479], ["Ga", 0.1667, 0.168, 0.5481], ["Ga", 0.3325, 0.4981, 0.5473], ["Ga", 0.5008, 0.8347, 0.548], ["Ga", 0.5013, 0.3335, 0.5474], ["Ga", 0.6671, 0.6673, 0.5479], ["Ga", 0.8339, 0.9996, 0.5482], ["Ga", 0.6659, 0.1667, 0.5487], ["Ga", 0.8321, 0.4996, 0.5481], ["Ga", 0.9994, 0.8332, 0.5477], ["Ga", 0.0012, 0.3329, 0.5483], ["N", 0.0, 0.5, 0.534], ["N", 0.1667, 0.8333, 0.534], ["N", 0.0, 0.0, 0.534], ["N", 0.1667, 0.3333, 0.534], ["N", 0.3333, 0.6667, 0.534], ["N", 0.3333, 0.1667, 0.534], ["N", 0.5, 0.5, 0.534], ["N", 0.6667, 0.8333, 0.534], ["N", 0.5, 0.0, 0.534], ["N", 0.6667, 0.3333, 0.534], ["N", 0.8333, 0.6667, 0.534], ["N", 0.8333, 0.1667, 0.534], ["Ga", 0.0, 0.5, 0.4918], ["Ga", 0.1667, 0.8333, 0.4918], ["Ga", 0.0, 0.0, 0.4918], ["Ga", 0.1667, 0.3333, 0.4918], ["Ga", 0.3333, 0.6667, 0.4918], ["Ga", 0.3333, 0.1667, 0.4918], ["Ga", 0.5, 0.5, 0.4918], ["Ga", 0.6667, 0.8333, 0.4918], ["Ga", 0.5, 0.0, 0.4918], ["Ga", 0.6667, 0.3333, 0.4918], ["Ga", 0.8333, 0.6667, 0.4918], ["Ga", 0.8333, 0.1667, 0.4918], ["N", 0.1667, 0.6667, 0.4781], ["N", 0.3333, 1.0, 0.4781], ["N", 0.1667, 0.1667, 0.4781], ["N", 0.3333, 0.5, 0.4781], ["N", 0.5, 0.8333, 0.4781], ["N", 0.5, 0.3333, 0.4781], ["N", 0.6667, 0.6667, 0.4781], ["N", 0.8333, 1.0, 0.4781], ["N", 0.6667, 0.1667, 0.4781], ["N", 0.8333, 0.5, 0.4781], ["N", 0.0, 0.8333, 0.4781], ["N", 1.0, 0.3333, 0.4781], ["Ga", 0.1667, 0.6667, 0.436], ["Ga", 0.3333, 1.0, 0.436], ["Ga", 0.1667, 0.1667, 0.436], ["Ga", 0.3333, 0.5, 0.436], ["Ga", 0.5, 0.8333, 0.436], ["Ga", 0.5, 0.3333, 0.436], ["Ga", 0.6667, 0.6667, 0.436], ["Ga", 0.8333, 1.0, 0.436], ["Ga", 0.6667, 0.1667, 0.436], ["Ga", 0.8333, 0.5, 0.436], ["Ga", 0.0, 0.8333, 0.436], ["Ga", 1.0, 0.3333, 0.436], ["N", 0.0, 0.5, 0.4222], ["N", 0.1667, 0.8333, 0.4222], ["N", 0.0, 0.0, 0.4222], ["N", 0.1667, 0.3333, 0.4222], ["N", 0.3333, 0.6667, 0.4222], ["N", 0.3333, 0.1667, 0.4222], ["N", 0.5, 0.5, 0.4222], ["N", 0.6667, 0.8333, 0.4222], ["N", 0.5, 0.0, 0.4222], ["N", 0.6667, 0.3333, 0.4222], ["N", 0.8333, 0.6667, 0.4222], ["N", 0.8333, 0.1667, 0.4222], ["Ga", 0.0, 0.5, 0.3801], ["Ga", 0.1667, 0.8333, 0.3801], ["Ga", 0.0, 0.0, 0.3801], ["Ga", 0.1667, 0.3333, 0.3801], ["Ga", 0.3333, 0.6667, 0.3801], ["Ga", 0.3333, 0.1667, 0.3801], ["Ga", 0.5, 0.5, 0.3801], ["Ga", 0.6667, 0.8333, 0.3801], ["Ga", 0.5, 0.0, 0.3801], ["Ga", 0.6667, 0.3333, 0.3801], ["Ga", 0.8333, 0.6667, 0.3801], ["Ga", 0.8333, 0.1667, 0.3801], ["N", 0.1667, 0.6667, 0.3663], ["N", 0.3333, 1.0, 0.3663], ["N", 0.1667, 0.1667, 0.3663], ["N", 0.3333, 0.5, 0.3663], ["N", 0.5, 0.8333, 0.3663], ["N", 0.5, 0.3333, 0.3663], ["N", 0.6667, 0.6667, 0.3663], ["N", 0.8333, 1.0, 0.3663], ["N", 0.6667, 0.1667, 0.3663], ["N", 0.8333, 0.5, 0.3663], ["N", 0.0, 0.8333, 0.3663], ["N", 1.0, 0.3333, 0.3663], ["H", 0.3333, 1.0, 0.3444], ["H", 0.1667, 0.1667, 0.3444], ["H", 0.3333, 0.5, 0.3444], ["H", 0.5, 0.8333, 0.3444], ["H", 0.6667, 0.6667, 0.3444], ["H", 0.6667, 0.1667, 0.3444], ["H", 0.8333, 0.5, 0.3444], ["H", 0.0, 0.8333, 0.3444], ["H", 1.0, 0.3333, 0.3444], ["Ga", 0.9967, 0.4999, 0.002], ["Ga", 0.1678, 0.8353, 0.0013], ["Ga", 0.0053, 0.0021, 0.0002], ["Ga", 0.1662, 0.33, 0.0021], ["Ga", 0.3326, 0.6646, 0.9989], ["Ga", 0.3344, 0.1669, 0.0019], ["Ga", 0.4988, 0.501, 0.9997], ["Ga", 0.6682, 0.834, 0.998], ["Ga", 0.4994, 1.0, 0.9992], ["Ga", 0.6656, 0.3355, 0.001], ["Ga", 0.8324, 0.6701, 0.9986], ["Ga", 0.8367, 0.1715, 0.9996], ["N", 0.1675, 0.6674, 0.0136], ["N", 0.3354, 0.0001, 0.0144], ["N", 0.1678, 0.1654, 0.0156], ["N", 0.3321, 0.4999, 0.0139], ["N", 0.5002, 0.8327, 0.0124], ["N", 0.4998, 0.3353, 0.0143], ["N", 0.6656, 0.6687, 0.0134], ["N", 0.8367, 0.0033, 0.0124], ["N", 0.6683, 0.1677, 0.0133], ["N", 0.831, 0.5033, 0.0142], ["N", 0.9995, 0.8335, 0.0139], ["N", 0.0008, 0.3343, 0.0143], ["Ga", 0.1674, 0.667, 0.0558], ["Ga", 0.334, 0.0, 0.0561], ["Ga", 0.1666, 0.166, 0.0567], ["Ga", 0.3337, 0.5005, 0.0558], ["Ga", 0.5003, 0.8332, 0.0549], ["Ga", 0.5001, 0.3341, 0.056], ["Ga", 0.6667, 0.6672, 0.0553], ["Ga", 0.8337, 0.0003, 0.0551], ["Ga", 0.6669, 0.1666, 0.0555], ["Ga", 0.8326, 0.5011, 0.0559], ["Ga", 0.9993, 0.833, 0.0557], ["Ga", 0.9998, 0.333, 0.0562], ["N", 0.0, 0.5, 0.0696], ["N", 0.1667, 0.8333, 0.0696], ["N", 0.0, 0.0, 0.0696], ["N", 0.1667, 0.3333, 0.0696], ["N", 0.3333, 0.6667, 0.0696], ["N", 0.3333, 0.1667, 0.0696], ["N", 0.5, 0.5, 0.0696], ["N", 0.6667, 0.8333, 0.0696], ["N", 0.5, 0.0, 0.0696], ["N", 0.6667, 0.3333, 0.0696], ["N", 0.8333, 0.6667, 0.0696], ["N", 0.8333, 0.1667, 0.0696], ["Ga", 0.0, 0.5, 0.1117], ["Ga", 0.1667, 0.8333, 0.1117], ["Ga", 0.0, 0.0, 0.1117], ["Ga", 0.1667, 0.3333, 0.1117], ["Ga", 0.3333, 0.6667, 0.1117], ["Ga", 0.3333, 0.1667, 0.1117], ["Ga", 0.5, 0.5, 0.1117], ["Ga", 0.6667, 0.8333, 0.1117], ["Ga", 0.5, 0.0, 0.1117], ["Ga", 0.6667, 0.3333, 0.1117], ["Ga", 0.8333, 0.6667, 0.1117], ["Ga", 0.8333, 0.1667, 0.1117], ["N", 0.1667, 0.6667, 0.1255], ["N", 0.3333, 1.0, 0.1255], ["N", 0.1667, 0.1667, 0.1255], ["N", 0.3333, 0.5, 0.1255], ["N", 0.5, 0.8333, 0.1255], ["N", 0.5, 0.3333, 0.1255], ["N", 0.6667, 0.6667, 0.1255], ["N", 0.8333, 1.0, 0.1255], ["N", 0.6667, 0.1667, 0.1255], ["N", 0.8333, 0.5, 0.1255], ["N", 0.0, 0.8333, 0.1255], ["N", 1.0, 0.3333, 0.1255], ["Ga", 0.1667, 0.6667, 0.1676], ["Ga", 0.3333, 1.0, 0.1676], ["Ga", 0.1667, 0.1667, 0.1676], ["Ga", 0.3333, 0.5, 0.1676], ["Ga", 0.5, 0.8333, 0.1676], ["Ga", 0.5, 0.3333, 0.1676], ["Ga", 0.6667, 0.6667, 0.1676], ["Ga", 0.8333, 1.0, 0.1676], ["Ga", 0.6667, 0.1667, 0.1676], ["Ga", 0.8333, 0.5, 0.1676], ["Ga", 0.0, 0.8333, 0.1676], ["Ga", 1.0, 0.3333, 0.1676], ["N", 0.0, 0.5, 0.1814], ["N", 0.1667, 0.8333, 0.1814], ["N", 0.0, 0.0, 0.1814], ["N", 0.1667, 0.3333, 0.1814], ["N", 0.3333, 0.6667, 0.1814], ["N", 0.3333, 0.1667, 0.1814], ["N", 0.5, 0.5, 0.1814], ["N", 0.6667, 0.8333, 0.1814], ["N", 0.5, 0.0, 0.1814], ["N", 0.6667, 0.3333, 0.1814], ["N", 0.8333, 0.6667, 0.1814], ["N", 0.8333, 0.1667, 0.1814], ["Ga", 0.0, 0.5, 0.2235], ["Ga", 0.1667, 0.8333, 0.2235], ["Ga", 0.0, 0.0, 0.2235], ["Ga", 0.1667, 0.3333, 0.2235], ["Ga", 0.3333, 0.6667, 0.2235], ["Ga", 0.3333, 0.1667, 0.2235], ["Ga", 0.5, 0.5, 0.2235], ["Ga", 0.6667, 0.8333, 0.2235], ["Ga", 0.5, 0.0, 0.2235], ["Ga", 0.6667, 0.3333, 0.2235], ["Ga", 0.8333, 0.6667, 0.2235], ["Ga", 0.8333, 0.1667, 0.2235], ["N", 0.1667, 0.6667, 0.2373], ["N", 0.3333, 1.0, 0.2373], ["N", 0.1667, 0.1667, 0.2373], ["N", 0.3333, 0.5, 0.2373], ["N", 0.5, 0.8333, 0.2373], ["N", 0.5, 0.3333, 0.2373], ["N", 0.6667, 0.6667, 0.2373], ["N", 0.8333, 1.0, 0.2373], ["N", 0.6667, 0.1667, 0.2373], ["N", 0.8333, 0.5, 0.2373], ["N", 0.0, 0.8333, 0.2373], ["N", 1.0, 0.3333, 0.2373], ["H", 0.3333, 1.0, 0.2592], ["H", 0.1667, 0.1667, 0.2592], ["H", 0.3333, 0.5, 0.2592], ["H", 0.5, 0.8333, 0.2592], ["H", 0.6667, 0.6667, 0.2592], ["H", 0.6667, 0.1667, 0.2592], ["H", 0.8333, 0.5, 0.2592], ["H", 0.0, 0.8333, 0.2592], ["H", 1.0, 0.3333, 0.2592], ["O", 0.5751, 0.6461, 0.8525], ["Be", 0.4179, 0.8422, 0.7229], ["In", 0.6242, 0.8523, 0.7746], ["In", 0.8742, 0.009, 0.664], ["O", 0.9046, 0.4367, 0.8083], ["O", 0.0056, 0.212, 0.6907], ["In", 0.1757, 0.2695, 0.8112], ["Be", 0.573, 0.2537, 0.758], ["Be", 0.8492, 0.0346, 0.8044], ["O", 0.709, 0.057, 0.7924], ["O", 0.0347, 0.8695, 0.9161], ["O", 0.5071, 0.2868, 0.8501], ["O", 0.9855, 0.5058, 0.6977], ["In", 0.6704, 0.6638, 0.67], ["Be", 0.988, 0.3933, 0.7862], ["In", 0.8879, 0.2793, 0.842], ["Be", 0.7021, 0.9284, 0.7114], ["O", 0.1458, 0.675, 0.8976], ["O", 0.5037, 0.0108, 0.9595], ["Be", 0.5564, 0.6327, 0.8858], ["In", 0.6611, 0.5198, 0.9346], ["O", 0.9784, 0.4909, 0.6415], ["Be", 0.1818, 0.9512, 0.7195], ["O", 0.9325, 0.0159, 0.7771], ["O", 0.8441, 0.0276, 0.9123], ["O", 0.4047, 0.5175, 0.8948], ["O", 0.1607, 0.8327, 0.9612], ["O", 0.8234, 0.6864, 0.9594], ["Be", 0.6624, 0.1024, 0.7169], ["Be", 0.101, 0.4915, 0.8877], ["O", 0.6876, 0.1208, 0.8466], ["In", 0.5197, 0.0972, 0.8694], ["In", 0.3455, 0.5374, 0.7188], ["Be", 0.8813, 0.5059, 0.8818], ["O", 0.515, 0.8486, 0.8243], ["In", 0.8366, 0.8449, 0.929], ["Be", 0.349, 0.2446, 0.6976], ["O", 0.9616, 0.6238, 0.7507], ["O", 0.1934, 0.534, 0.7461], ["O", 0.7454, 0.7465, 0.7624], ["O", 0.8455, 0.1914, 0.9582], ["O", 0.5197, 0.3438, 0.9114], ["O", 0.6508, 0.3981, 0.7436], ["O", 0.6436, 0.1551, 0.9107], ["Be", 0.158, 0.2877, 0.6759], ["O", 0.3513, 0.074, 0.8952], ["O", 0.4527, 0.7684, 0.7491], ["Be", 0.0884, 0.9051, 0.9468], ["O", 0.6384, 0.3319, 0.6458], ["O", 0.6701, 0.8385, 0.6447], ["O", 0.8336, 0.1548, 0.6433], ["In", 0.297, 0.6229, 0.7866], ["In", 0.3511, 0.2686, 0.8843], ["Be", 0.852, 0.8406, 0.7895], ["Be", 0.0873, 0.9305, 0.8178], ["O", 0.3601, 0.1969, 0.6417], ["O", 0.8254, 0.5015, 0.9116], ["In", 0.1726, 0.8805, 0.8854], ["O", 0.8871, 0.2974, 0.7608], ["In", 0.1431, 0.6795, 0.7264], ["Be", 0.5868, 0.7522, 0.8262], ["O", 0.3226, 0.1572, 0.9624], ["In", 0.9172, 0.3272, 0.6704], ["O", 0.1089, 0.8669, 0.8448], ["Be", 0.3701, 0.8521, 0.8305], ["O", 0.5144, 0.3273, 0.6903], ["O", 0.6475, 0.2613, 0.7886], ["O", 0.1688, 0.296, 0.9631], ["O", 0.035, 0.0119, 0.6431], ["O", 0.0707, 0.801, 0.7008], ["O", 0.1718, 0.2195, 0.7594], ["In", 0.0134, 0.2099, 0.9265], ["O", 0.4908, 0.503, 0.9603], ["In", 0.6706, 0.0118, 0.9366], ["O", 0.3151, 0.7217, 0.7004], ["O", 0.5668, 0.9379, 0.7031], ["O", 0.5871, 0.1212, 0.7448], ["O", 0.7279, 0.5849, 0.7055], ["Be", 0.2674, 0.7029, 0.8751], ["O", 0.4551, 0.4446, 0.7392], ["O", 0.783, 0.8624, 0.698], ["O", 0.468, 0.6131, 0.6824], ["O", 0.2289, 0.7322, 0.8124], ["Be", 0.7536, 0.4056, 0.7998], ["O", 0.456, 0.975, 0.6452], ["O", 0.4458, 0.0233, 0.8228], ["O", 0.8603, 0.5772, 0.8558], ["In", 0.0095, 0.6672, 0.8207], ["O", 0.2609, 0.3358, 0.8534], ["In", 0.1405, 0.6529, 0.9416], ["O", 0.1802, 0.0751, 0.8038], ["Be", 0.1988, 0.1704, 0.9504], ["O", 0.7228, 0.249, 0.6965], ["Be", 0.3693, 0.5156, 0.6531], ["Be", 0.589, 0.4468, 0.7178], ["Be", 0.3052, 0.4785, 0.8675], ["Be", 0.6299, 0.2912, 0.6781], ["In", 0.8417, 0.428, 0.7312], ["Be", 0.0928, 0.049, 0.7697], ["In", 0.4794, 0.1666, 0.9361], ["O", 0.4942, 0.4799, 0.6418], ["In", 0.2822, 0.0013, 0.6603], ["In", 0.9912, 0.6592, 0.6655], ["O", 0.3081, 0.6406, 0.959], ["O", 0.9588, 0.1602, 0.8239], ["In", 0.9848, 0.1779, 0.7398], ["O", 0.2032, 0.3687, 0.6467], ["O", 0.2266, 0.5571, 0.865], ["O", 0.0798, 0.9538, 0.7428], ["O", 0.1575, 0.8133, 0.6414], ["Be", 0.4177, 0.0534, 0.7449], ["O", 0.3553, 0.6401, 0.6388], ["O", 0.1146, 0.4263, 0.9169], ["In", 0.4145, 0.1797, 0.8081], ["O", 0.3565, 0.8546, 0.8668], ["In", 0.5822, 0.5377, 0.7759], ["O", 0.2761, 0.0823, 0.6994], ["O", 0.9456, 0.4078, 0.8766], ["O", 0.2736, 0.3299, 0.6977], ["O", 0.8303, 0.6711, 0.6442], ["O", 0.1981, 0.208, 0.917], ["O", 0.6852, 0.8568, 0.9585], ["In", 0.6524, 0.5102, 0.8473], ["Be", 0.7116, 0.1728, 0.7725], ["O", 0.6561, 0.3386, 0.9611], ["O", 0.97, 0.812, 0.7998], ["In", 0.4655, 0.8084, 0.6657], ["In", 0.8196, 0.3469, 0.9358], ["O", 0.3159, 0.9102, 0.7335], ["O", 0.7103, 0.5145, 0.8049], ["O", 0.1288, 0.4227, 0.7988], ["O", 0.7502, 0.8604, 0.8121], ["In", 0.8935, 0.7628, 0.731], ["Be", 0.5998, 0.0166, 0.8206], ["In", 0.3171, 0.4744, 0.9369], ["O", 0.9794, 0.4945, 0.9628], ["Be", 0.3422, 0.2906, 0.7597], ["O", 0.4043, 0.1762, 0.7584], ["O", 0.0457, 0.0117, 0.9604], ["O", 0.3904, 0.3475, 0.7928], ["Be", 0.495, 0.3394, 0.6523], ["O", 0.4958, 0.6459, 0.7968], ["O", 0.7763, 0.0599, 0.7294], ["O", 0.6778, 0.6794, 0.9063]]}, "definitions": "The barrier for holes is the channel's valence edge less the insulator's, and that for electrons is the insulator's conduction edge less the channel's. By our own rule, the glass's valence edge passes over one filled level for every 20 anions, which in oxides usually puts it 0.2 to 0.7 eV under the highest, and with nitrogen can put it further. Its conduction edge passes over up to as many empty levels that are spread over fewer than ten atoms.", "run_times": ["r²SCAN and HSE06 on the channel's crystal (4 atoms): 11 s on 16 vCPUs (Intel Xeon).", "melt, quench and vibrations of the glass with PET-MAD, 6 runs (126 atoms): 3,233 to 3,414 s each on 4 vCPUs (AMD EPYC).", "r²SCAN relaxation of the glass in the DFT code, 6 runs (126 atoms): 180 to 703 s each on 16 vCPUs (AMD EPYC, Intel Xeon).", "levels of the glass in the DFT code, once with HSE06 and twice with dielectric-dependent PBE0, 6 runs (126 atoms): 231 to 621 s each on 16 vCPUs (AMD EPYC, Intel Xeon).", "melt and quench of the insulator on the channel with PET-MAD, 10 runs (312 atoms): 873 to 2,025 s each on 16 vCPUs (AMD EPYC, Intel Xeon).", "r²SCAN relaxation of the stack in the DFT code, 10 runs (402 atoms): 363 to 911 s each on 16 vCPUs (AMD EPYC, Intel Xeon)."]}